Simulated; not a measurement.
{"formula": "Li7In2", "space_group": "P-3m1", "property": "Bader charges", "method": {"name": "r²SCAN, with Bader's analysis of the density", "program": "our DFT code", "known_error": "In our tests on over 100 crystals, our DFT code's and VASP's mean charges of an element differed by 0.01 e in the median, and by about 0.3 e at most, in perchlorates, where our DFT code's match a calculation with all the electrons."}, "notes": ["A Bader charge is not an oxidation state: in a salt it's usually smaller, and in an alloy it also counts how the atoms share the space.", "Our own script averages the atoms' charges, and gives any maximum of the density on a bond between two like atoms of a non-metal or metalloid to those atoms.", "Electrons between the atoms, as in an electride, count as an atom's unless the density has a maximum there."], "values": {"mean_charges_e": {"Li": 0.84, "In": -2.94}, "mean_basin_volumes_Å3": {"Li": 4.2, "In": 68.2}}, "structure": {"cell": {"a": 4.718, "c": 8.599}, "sites": [["Li", "1a", 0, 0, 0], ["Li", "2c", 0, 0, 0.3271], ["Li", "2d", "1/3", "2/3", 0.104], ["Li", "2d", "1/3", "2/3", 0.4286], ["In", "2d", "1/3", "2/3", 0.7683]], "relaxed_in": "r²SCAN", "starting_structure": "a calculated one from the Alexandria database"}, "ground_state": {"method": "r²SCAN", "program": "our DFT code", "energy_above_hull_meV_per_atom": 8, "magnetic_order": "none"}, "run_times": {"this_property": ["Our DFT code, r²SCAN single point with Bader charges (9 atoms, 648 k-points): 13 s on 4 vCPUs (Intel Xeon)."]}}